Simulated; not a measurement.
{"formula": "Y3SbS", "space_group": "Pnma", "property": "plasma frequency and Fermi velocity", "method": {"name": "r²SCAN+rVV10", "program": "The DFT code and BoltzTraP2 26.3.1", "known_error": "In our tests on 28 metals, its plasma frequencies missed the measured ones by 13% in the median and were mostly too high, most of all in the magnets Fe and FeSn, at 1.7 and 2.6 times the measured."}, "notes": ["BoltzTraP2 interpolated the bands from 216 irreducible k-points. The sums over the Fermi surface are at 300 K, without spin–orbit coupling. The plasma frequency is Drude's, unscreened. All electrons are taken to have one mean free path λ, which isn't calculated. Correlations that make electrons heavier are left out.", "These are the figures of the magnetic order that is given, and can change much with that order.", "The remaining notes are on the crystal's structure and ground state.", "r²SCAN+rVV10 can give a metal moments that are too large, or that the real one lacks, and can choose the wrong order."], "caution": "The crystal's structure or ground state is in some doubt; see the notes after the results.", "values": {"plasma_frequency_eV": 2.0, "rms_fermi_velocity_1e5_m_per_s": 3.13, "resistivity_times_mean_free_path_1e-16_ohm_m2": 40.7, "lowest_plasma_frequency_eV": 1.19, "highest_plasma_frequency_eV": 2.5, "resistivity_times_mean_free_path_along_best_axis_1e-16_ohm_m2": 25.8, "resistivity_times_mean_free_path_along_worst_axis_1e-16_ohm_m2": 106, "spin_polarisation_of_current_percent": 25}, "structure": {"cell": {"a": 8.634, "b": 4.077, "c": 14.368}, "sites": [["Y", "4c", 0.0249, 0.25, 0.1121], ["Y", "4c", 0.1616, 0.25, 0.5137], ["Y", "4c", 0.3006, 0.25, 0.7828], ["Sb", "4c", 0.424, 0.25, 0.1741], ["S", "4c", 0.1619, 0.25, 0.9461]], "relaxed_in": "r²SCAN+rVV10", "starting_structure": "a calculated one from the Alexandria database"}, "ground_state": {"method": "r²SCAN+rVV10", "program": "dft", "energy_above_hull_meV_per_atom": 30, "magnetic_order": "ferromagnetic", "kind_of_order_is_decided_in_this_method": false}, "notes_on_the_results": {"notes": ["The plasma frequency is 2.50 eV along b, 2.08 along a and 1.19 along c, with a root mean square of 2.00.", "The resistivity times λ is 25.8 × 10⁻¹⁶ Ω m² along b, 39.0 along a and 106 along c, with a harmonic mean of 40.7.", "The mean plasma frequency is 1.58 eV for the majority spin and 1.22 eV for the minority spin, which add in squares. In these sums the two spins have 0.24 and 0.16 states per eV and atom, with root-mean-square velocities of 3.20 and 3.02 × 10⁵ m/s. With one relaxation time, the current's spin polarisation is 25%, in favour of the majority spin.", "The remaining notes are on the crystal's structure and ground state.", "The crystal lies 30 meV per atom above another structure of this formula, one built by analogy with a form of Y₃CSb, in space group Cmcm.", "The magnetic order is undecided, since the lowest states are too close to rank with confidence."]}, "run_times": {"this_property": ["r²SCAN+rVV10 single point with band energies, 5 runs (20 atoms, 180 k-points, spin-polarised): from 70 s (bands at 42 k-points) to 2.6 min (bands at 320 k-points) on 16 vCPUs, summing to 8.1 min.", "BoltzTraP2, band interpolation and Boltzmann transport, 3 runs (20 atoms, 20 bands): from 4 s (42 irreducible k-points) to 5 s (216 irreducible k-points) on 4 vCPUs (AMD EPYC), summing to 13 s.", "Together these used 2.2 vCPU-hours."]}}